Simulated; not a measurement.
{"formula": "La4Te7", "space_group": "P-42m", "property": "band gap", "method": {"name": "HSE06, without phonons or spin–orbit coupling, but for the values that name the coupling", "program": "dft", "known_error": "In our tests HSE06 closed several narrow gaps, of up to 0.3 eV, and an optical one of 0.75 eV. A zero can also be false where the real crystal has a lower symmetry."}, "notes": ["The calculation keeps the crystal's symmetry, so it could miss a gap that needs orbitals or charges to order, or atoms to pair."], "values": {"band_gap_eV": 0.0, "band_gap_with_spin_orbit_eV": 0.0}, "structure": {"cell": {"a": 6.343, "c": 9.176}, "sites": [["La", "4n", 0.2469, 0.2469, 0.272], ["Te", "1a", 0, 0, 0], ["Te", "2e", 0.5, 0, 0], ["Te", "4n", 0.2532, 0.2532, 0.6348]], "relaxed_in": "r²SCAN+rVV10", "starting_structure": "a calculated one, made by putting other elements into a structure from the Materials Project or the Crystallography Open Database and relaxing it with the learned potential PET-OMat"}, "ground_state": {"method": "r²SCAN+rVV10", "program": "dft", "energy_above_hull_meV_per_atom": 19, "band_gap_eV": 0.0, "band_gap_with_spin_orbit_eV": 0.0, "magnetic_order": "none"}, "notes_on_the_results": {"notes": ["When HSE06 is made self-consistent with spin–orbit coupling, there is still no gap."]}, "run_times": {"this_property": ["HSE06 single point with band energies (11 atoms, 75 k-points, bands at 8 k-points): 41 s on 16 vCPUs (AMD EPYC).", "r²SCAN+SOC single point with band energies (11 atoms, 72 k-points, with a search for the band edges over many further k-points): 11 min on 16 vCPUs (Intel Xeon).", "HSE06+SOC single point with band energies (11 atoms, 75 k-points, bands at 3 k-points): 8.3 min on 16 vCPUs (AMD EPYC).", "r²SCAN single point, 2 runs (11 atoms): 13 s (36 k-points) and 39 s (256 k-points) on 4 vCPUs (AMD EPYC).", "r²SCAN single point with band energies (11 atoms, 108 k-points, bands at 72 k-points): 20 s on 16 vCPUs (AMD EPYC).", "Together these used 5.6 vCPU-hours."]}}